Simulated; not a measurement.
{"formula": "BiCuTeO6", "space_group": "Pc", "property": "lattice thermal conductivity", "of": {"temperature_K": 300}, "method": {"name": "harmonic phonons by finite displacements in r²SCAN", "program": "Our DFT code for the forces and phonopy 4.13 for the interpolation, with our own scripts for the force constants and sums", "known_error": "In our tests of r²SCAN, 11 of 136 crystals with a measured structure had an imaginary mode, and in 7 crystals whose lowest mode was at 20i to 73i cm⁻¹, VASP's lay within 9 cm⁻¹ of it."}, "notes": ["The electrons are smeared by 0.15 eV, which weakens any anomaly that comes from the Fermi surface.", "The k-points can move a metal's low modes far: in our tests a denser mesh raised one by half in one metal, and made a large imaginary one real in another.", "The spectrum is that of this magnetic state, and weak moments that the real metal lacks could hide an instability.", "Wavevectors q are in the reciprocal axes of the conventional cell.", "The vibrations are calculated without spin–orbit coupling, which can shift them with such heavy atoms.", "The remaining notes are on the crystal's structure and ground state.", "r²SCAN binds monovalent Cu in oxides too weakly against divalent Cu and the metal, by about 0.1 eV for each Cu atom in our test against measurement. So it makes Cu₂O unstable against CuO and Cu, though the real one is stable.", "Without a U, r²SCAN can turn an insulating oxide or halide with moments into a metal.", "r²SCAN can give a metal moments that are too large, or that the real one lacks, and can choose the wrong order."], "caution": "Some of these results are doubtful; see the notes after them.", "structure": {"cell": {"a": 4.823, "b": 4.824, "c": 10.575, "beta": 114.39}, "sites": [["Bi", "2a", 0, 0.2235, 0], ["Cu", "2a", 0.342, 0.2692, 0.3327], ["Te", "2a", 0.6585, 0.2712, 0.6655], ["O", "2a", 0.3272, 0.1029, 0.5012], ["O", "2a", 0.3728, 0.4473, 0.1739], ["O", "2a", 0.5987, 0.0654, 0.8116], ["O", "2a", 0.6883, 0.4628, 0.5114], ["O", "2a", 0.94, 0.0098, 0.1675], ["O", "2a", 0.9894, 0.4625, 0.8138]], "relaxed_in": "r²SCAN", "starting_structure": "a calculated one from the Alexandria database"}, "values": {"conductivity_W_per_m_K": null}, "ground_state": {"method": "r²SCAN", "program": "our DFT code", "energy_above_hull_meV_per_atom": 99, "magnetic_order": "antiferromagnetic"}, "notes_on_the_results": {"notes": ["No conductivity was calculated, since the Boltzmann equation needs every phonon to be real.", "The imaginary modes weren't calculated again with more k-points, although too few can make one where the bands are steep.", "There are imaginary modes at 4 of the 8 wavevectors that were calculated. The lowest calculated mode is 115i cm⁻¹ at q = (0, 1/2, 0). It has 80% of its kinetic energy on O and 12% on Cu. O moves furthest. So in r²SCAN the crystal would distort at 0 K, but that functional can invent such a mode in a magnetic metal. In our test it gave a stable ferromagnet (hcp Co) a mode of about 250i cm⁻¹ in two codes, where PBEsol has a real one at 266 cm⁻¹.", "The remaining notes are on the crystal's structure and ground state.", "The crystal's relaxation began in space group P4_2nm with 18 atoms in the primitive cell, and didn't keep that symmetry."]}, "run_times": {"this_property": ["Our DFT code, r²SCAN single point, 244 runs (spin-polarised): from 55 s (36 atoms, 96 k-points) to 9.5 min (72 atoms, 48 k-points) on 16 vCPUs, summing to 16 h.", "phonopy, phonon spectrum and thermal properties from given force constants (18 atoms): 2 s on 4 vCPUs (AMD EPYC).", "phonopy, phonon density of states from given force constants (18 atoms): 2 s on 4 vCPUs (AMD EPYC).", "Together these used 259 vCPU-hours."]}}